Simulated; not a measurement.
{"formula": "PmRhTeO6", "space_group": "P-31c", "property": "electric field gradients and quadrupole couplings", "method": {"name": "r²SCAN", "program": "our DFT code", "known_error": "In our tests on 74 crystals, 83 quadrupole couplings of various elements lay typically 10% from the measured ones, and within 25% four times in five, though small ones can be far off."}, "notes": ["The gradients are for atoms at rest. Vzz is the tensor's principal value of largest size. A coupling is the size of eQVzz/h, for the isotope's tabulated quadrupole moment Q (Stone, IAEA, INDC(NDS)-0833, 2021).", "Spin–orbit coupling is left out, which can move the gradients at and beside Te. In our tests it moved some heavy elements' by next to nothing, and Bi's in Bi₂Se₃ by over half.", "Any hyperfine field from the 4f moments of Pm is left out.", "The remaining notes are on the crystal's structure and ground state.", "Pm is calculated as trivalent, with its 4f electrons held in the core, so their moment and levels are left out. Its PAW file is pslibrary's, regenerated with an added f projector that was set by agreement with VASP.", "The gap in r²SCAN is usually too narrow, but the 4f levels that are left out, above all Pr's and Tb's, can really lie inside a wide gap, and make the real one narrower still.", "The ground state's values with spin–orbit coupling are our DFT code's without it, plus the changes that VASP finds in r²SCAN, since our DFT code can't add it with our PAW files that hold 4f electrons in the core."], "structure": {"cell": {"a": 5.218, "c": 10.057}, "sites": [["Pm", "2b", 0, 0, 0], ["Rh", "2c", "1/3", "2/3", 0.25], ["Te", "2d", "2/3", "1/3", 0.25], ["O", "12i", 0.0137, 0.3689, 0.6427]], "relaxed_in": "r²SCAN", "starting_structure": "a calculated one from the Alexandria database"}, "values": {"sites": {"Pm": {"Vzz_1e21_V_per_m2": null}, "Rh": {"Vzz_1e21_V_per_m2": -1.47, "asymmetry": 0.0}, "Te": {"Vzz_1e21_V_per_m2": 5.11, "asymmetry": 0.0}, "O": {"Vzz_1e21_V_per_m2": -10.7, "asymmetry": 0.76, "Vzz_axis": "at 88° to its shortest bond (to Te)", "isotope": "17O", "quadrupole_coupling_size_MHz": 6.65, "highest_NQR_line_MHz": 1.83}}}, "ground_state": {"method": "r²SCAN", "program": "our DFT code", "energy_above_hull_meV_per_atom": 0, "magnetic_order_without_4f_moments": "none"}, "notes_on_the_results": {"notes": ["In 10²¹ V/m², Vzz comes out as −9.68 (asymmetry 0.00) at Pm. That isn't given as a value, since the 4f electrons are frozen as a round shell, which leaves out their own gradient.", "By Löwdin's projections, O's p orbital along the axis of Vzz holds 1.86 electrons, and the two across it 1.58 each on average. These counts move charge from anions to cations, so they compare only between sites with like neighbours, and to about 0.03 electron. In our tests such counts followed large changes of a gradient, but not always those of about 10%."]}, "run_times": {"this_property": ["Our DFT code, r²SCAN single point with electric field gradients (18 atoms, 196 k-points): 10 s on 4 vCPUs (Intel Xeon).", "Our DFT code, r²SCAN single point (18 atoms, 196 k-points): 15 s on 4 vCPUs (Intel Xeon).", "Together these used 1.7 vCPU-minutes."]}}